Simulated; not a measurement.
{"material": "amorphous Ag₂₄As₂₄Se₅₂", "family": "selector and phase-change alloys", "design": {"base": "Se", "second": "As", "second_percent": 24, "third": "Ag", "third_percent": 24, "fourth": null, "fourth_percent": 0}, "nominal_atomic_percent": {"Ag": 24.0, "As": 24.0, "Se": 52.0}, "method": "One cell of this glass, which learned potentials quenched from the melt and DFT then relaxed. One cell's values scatter about the glass's. The melts were cooled under a load, which was chosen to bring six trial glasses near their measured densities. So fast a quench leaves more disorder than a real glass has, and the composition may really crystallise or unmix. VASP then calculated the cells in r²SCAN+rVV10 at one k-point, without spin. A cell counts as relaxed if no force is over 0.15 eV/Å. A learned potential proposes how the ions follow a strain or a field, and directions in which it slides are pinned. That can leave one cell's modulus a fifth too high. The moduli are Voigt's averages, an upper bound. Neighbours are counted within 0.4 Å of the sum of their covalent radii but not across four-membered rings, and their means are over the atoms. The mean bond length averages each kind of bond's median. The formation energy is from the elements' crystals and molecules, whose runs had their own cutoff and k-meshes, with no correction. The electrons' responses are plain r²SCAN's. The spectrum is of independent electrons on a finer mesh, with the empty bands raised by HSE06's shift. Tauc's line is fitted where α is 100,000 to 400,000 per cm. The index is at 1550 nm, from that spectrum alone. The index leaves out the defects' absorption, below the Tauc gap or under 0.25 eV in r²SCAN. From that cut up to the foot of the range of Tauc's fit, or to 0.2 eV above the cut if that is higher, ε₂ is capped by a curve of Tauc's form, (1 − cut/E)², which is scaled to meet the spectrum there, so that ε₂ falls to zero with no step. That shape is a choice. The cut, and the share of ε₂ that the cap keeps, are the whole glass's. A nearly gapless cell's index can be a fifth from the others'.", "check_against_measurements": {"summary": "Against measurements on chalcogenide films and glasses, this method's mean error, and its root-mean-square error in a change, were: density 3% low and 4% (32 cases, and 1 with no value); Young's modulus 14% low and 20% (32 cases); index 7% high and 11% (18 cases); dielectric constant κ 4% high and 24% (8 cases, and 2 with no value); Tauc gap 22% low and 29% (27 cases). Over amorphous materials of all sorts, they were 1% high and 2% for 50 bond lengths, and 1% high and 13% for 53 coordination numbers. Between like materials the Tauc gap did no better than predicting no change. There were too few cases to judge dielectric constant κ. No formation energy or thermal conductivity was compared. The check didn't have the cap on the spectrum, so the errors with that are untested.", "properties": {"density": {"bar": "met", "least_change_taken_as_resolved": "10%"}, "Young's modulus": {"bar": "missed, with an error in a change of 20%, against a bar of 13% and 44% for predicting no change", "least_change_taken_as_resolved": "22%"}, "refractive index": {"bar": "missed, with an error in a change of 11%, against a bar of 3.5% and 22% for predicting no change", "least_change_taken_as_resolved": "13%"}, "mean bond length": {"bar": "missed, with an error in a change of 2.7% among films, against a bar of 2% and 22% for predicting no change", "least_change_taken_as_resolved": "4%"}, "mean coordination number": {"bar": "missed, with an error in a change of 13% (15% among films), against a bar of 10% and 69% for predicting no change", "least_change_taken_as_resolved": "17%"}}, "failed": {"Tauc gap, between like materials": "an error in a change of 29%, against a bar of 9% and 24% for predicting no change"}}, "atoms_in_the_cell": {"Ag": 24, "As": 24, "Se": 52}, "density_g_per_cm3": 5.677, "youngs_modulus_gpa": null, "mean_coordination": 3.52, "mean_bond_length_angstrom": 2.594, "formation_energy_ev_per_atom": -0.036, "refractive_index": 3.329, "tauc_gap_ev": 0.955, "bulk_modulus_gpa": null, "shear_modulus_gpa": null, "hse06_gap_between_levels_at_gamma_ev": null, "failures": ["It gave no response to a field. Its gap in r²SCAN is under 0.25 eV, which is too narrow for a finite field."], "structure_from_the_learned_potential": {"cubic_cell_side_angstrom": 13.402, "positions_angstrom": {"Ag": [[10.748, 0.544, 7.241], [2.102, 9.613, 8.6], [10.679, 3.486, 4.443], [6.235, 12.329, 2.169], [4.044, 6.214, 12.416], [5.623, 4.213, 6.544], [11.875, 6.467, 3.454], [9.222, 5.969, 4.617], [9.789, 4.98, 13.308], [3.383, 0.225, 10.636], [3.316, 5.033, 2.418], [4.82, 1.083, 3.6], [11.255, 8.296, 10.372], [1.728, 3.029, 11.567], [12.71, 9.22, 5.562], [4.648, 8.98, 6.193], [2.022, 6.787, 9.869], [1.866, 8.557, 3.15], [4.999, 2.615, 9.95], [11.788, 12.874, 13.315], [8.782, 3.856, 9.026], [10.135, 8.478, 13.102], [0.45, 11.317, 3.828], [9.652, 1.427, 0.29]], "As": [[9.851, 11.201, 8.197], [6.411, 7.411, 12.913], [3.644, 6.102, 6.529], [2.39, 12.947, 0.111], [0.432, 9.472, 13.117], [7.032, 8.905, 9.031], [12.451, 4.417, 6.529], [1.897, 3.269, 5.363], [12.249, 11.178, 8.881], [0.516, 5.785, 13.345], [8.665, 11.495, 1.792], [6.834, 3.682, 3.078], [9.231, 1.083, 4.058], [11.66, 4.146, 11.411], [7.585, 1.556, 7.759], [5.142, 10.925, 12.037], [3.633, 11.13, 3.782], [1.021, 0.518, 7.779], [3.771, 2.506, 13.117], [3.198, 12.734, 7.005], [7.912, 9.688, 5.311], [13.237, 2.946, 1.643], [13.146, 5.384, 8.713], [8.15, 7.021, 7.808]], "Se": [[13.179, 1.813, 12.95], [4.133, 11.383, 0.806], [0.219, 7.347, 11.539], [9.516, 9.353, 2.089], [7.128, 7.375, 5.62], [6.684, 5.332, 8.656], [8.356, 5.478, 2.133], [2.426, 4.181, 7.517], [5.081, 4.215, 0.639], [7.542, 1.484, 2.235], [1.289, 0.311, 4.323], [3.735, 9.036, 11.51], [10.309, 12.505, 3.236], [10.89, 5.774, 9.649], [5.507, 12.27, 4.711], [7.003, 9.764, 12.939], [10.016, 9.397, 6.338], [9.979, 0.005, 9.84], [11.343, 6.475, 5.96], [10.581, 3.102, 7.11], [11.852, 6.595, 0.909], [2.914, 1.338, 1.716], [4.12, 3.465, 4.416], [12.787, 9.147, 3.028], [4.416, 8.886, 3.559], [1.839, 10.476, 11.372], [0.539, 11.828, 1.138], [12.809, 1.447, 3.547], [6.623, 10.505, 7.274], [10.844, 3.21, 1.852], [7.651, 0.027, 9.612], [9.21, 12.398, 13.03], [5.373, 1.117, 12.071], [2.349, 10.725, 5.902], [8.332, 13.308, 5.977], [5.26, 1.696, 7.561], [9.044, 9.849, 10.016], [0.839, 0.068, 10.068], [13.193, 3.193, 9.697], [12.755, 12.381, 6.817], [13.0, 9.015, 8.163], [3.437, 4.638, 10.478], [11.852, 10.317, 12.104], [8.416, 6.786, 11.888], [3.945, 7.582, 8.328], [6.625, 7.055, 1.948], [9.617, 2.959, 11.427], [3.94, 11.599, 8.912], [1.501, 7.033, 5.683], [7.89, 3.652, 5.191], [1.179, 5.336, 4.072], [2.323, 6.981, 0.975]]}}, "structure_relaxed_by_dft": {"cubic_cell_side_angstrom": 13.544, "positions_angstrom": {"Ag": [[10.753, 0.626, 7.421], [2.037, 9.726, 8.759], [10.995, 3.271, 4.389], [6.409, 12.623, 2.19], [4.164, 6.203, 12.6], [5.62, 4.342, 6.527], [12.119, 6.742, 3.639], [9.433, 5.793, 4.575], [10.009, 5.187, 0.07], [3.175, 0.14, 10.662], [3.522, 4.854, 2.136], [4.572, 1.141, 4.497], [11.329, 8.348, 10.437], [1.74, 3.135, 11.743], [12.889, 9.21, 5.709], [4.614, 8.954, 6.352], [1.89, 6.872, 10.009], [2.043, 8.495, 3.068], [4.703, 2.69, 9.791], [12.095, 12.835, 0.057], [8.791, 3.783, 9.152], [10.219, 8.698, 13.254], [0.753, 11.683, 3.857], [10.082, 1.429, 0.455]], "As": [[9.776, 11.207, 8.024], [6.574, 7.408, 13.026], [3.585, 6.304, 6.685], [2.528, 13.16, 0.187], [0.428, 9.457, 13.187], [7.07, 8.939, 9.122], [12.536, 4.495, 6.509], [1.775, 3.584, 5.292], [12.125, 11.358, 8.841], [0.368, 5.842, 0.013], [8.869, 11.622, 1.886], [6.753, 3.516, 3.11], [9.306, 1.158, 4.136], [11.632, 4.292, 11.532], [7.556, 1.582, 7.802], [5.262, 10.963, 12.16], [3.718, 11.147, 3.801], [0.894, 0.505, 7.867], [3.907, 2.577, 13.163], [3.109, 12.898, 7.072], [7.853, 9.657, 5.309], [0.075, 2.955, 1.591], [13.321, 5.367, 8.757], [8.209, 7.033, 7.927]], "Se": [[13.511, 1.736, 13.088], [4.359, 11.612, 0.793], [0.085, 7.438, 11.69], [9.727, 9.473, 2.188], [7.287, 7.31, 5.68], [6.729, 5.307, 8.694], [8.296, 5.332, 2.171], [2.389, 4.175, 7.53], [5.472, 4.118, 0.387], [7.801, 1.466, 2.17], [1.426, 0.532, 4.437], [3.762, 9.112, 11.75], [10.413, 12.666, 3.39], [11.014, 5.789, 9.678], [5.578, 12.368, 4.683], [7.064, 9.786, 13.226], [10.098, 9.64, 6.191], [9.915, 0.148, 9.982], [11.342, 6.573, 6.083], [10.65, 3.199, 7.061], [12.03, 6.908, 1.1], [3.241, 1.411, 1.685], [4.055, 3.633, 4.375], [13.23, 9.447, 3.202], [4.51, 8.909, 3.734], [1.875, 10.551, 11.492], [0.715, 11.974, 1.253], [13.048, 1.417, 3.438], [6.608, 10.475, 7.308], [11.221, 3.397, 1.771], [7.627, 13.5, 9.592], [9.501, 12.569, 13.283], [5.216, 1.111, 11.848], [2.245, 10.901, 5.894], [8.346, 13.513, 6.032], [5.223, 1.723, 7.492], [9.165, 9.865, 9.977], [0.692, 13.446, 10.113], [13.324, 3.26, 9.937], [12.717, 12.576, 6.827], [13.066, 9.184, 8.326], [3.356, 4.759, 10.619], [11.995, 10.439, 12.269], [8.681, 6.858, 12.077], [3.935, 7.652, 8.577], [6.807, 7.111, 1.923], [9.716, 2.953, 11.553], [3.867, 11.666, 8.916], [1.365, 7.213, 6.127], [7.881, 3.617, 5.184], [1.297, 5.823, 4.222], [2.343, 6.831, 0.938]]}}, "notes_on_the_results": {"why_null": "Values of hse06_gap_between_levels_at_gamma_ev, youngs_modulus_gpa, bulk_modulus_gpa and shear_modulus_gpa that aren't known to be sound are left out."}, "run_times": ["melt and quench on the learned potential PET-MAD-S 1.6 (with VASP's single points, to correct its pressure), 6 runs (100 atoms): 2,736 to 6,754 s each on 4 vCPUs (AMD EPYC, Intel Xeon).", "r²SCAN+rVV10 relaxation in VASP, 6 runs (100 atoms): 852 to 2,323 s each on 16 vCPUs (AMD EPYC).", "a step in VASP, with no result, 4 runs: 130 to 178 s each on 16 vCPUs (AMD EPYC).", "r²SCAN+rVV10 elastic constants in VASP, 6 runs (100 atoms): 1,425 to 4,465 s each on 16 vCPUs (AMD EPYC).", "HSE06 levels in VASP, 4 runs (100 atoms): 399 to 443 s each on 16 vCPUs (AMD EPYC).", "r²SCAN optical spectrum in VASP, 4 runs (100 atoms): 814 to 999 s each on 16 vCPUs (AMD EPYC)."]}